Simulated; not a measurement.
{"formula": "MgHgO2", "space_group": "C2/c", "property": "band gap", "method": {"name": "HSE06, without phonons or spin–orbit coupling, but for the values that name the coupling", "program": "dft", "known_error": "In our tests on 150 semiconductors to which it gave 1 to 4 eV, HSE06 missed the measured gap by 0.3 eV on average, and was up to about 1 eV too narrow in ionic ones."}, "notes": ["The change that spin–orbit coupling makes to the gap is from HSE06 made self-consistent with it.", "Coordinates of k are in the reciprocal axes of the conventional cell."], "values": {"band_gap_eV": 3.31, "gap_type": "indirect", "valence_top_at": "zone-boundary point k = (0.5, 0.5, 0)", "conduction_bottom_at": "Γ", "least_direct_gap_eV": 3.72, "least_direct_gap_at": "zone-boundary point k = (1, 0, 0)", "band_gap_with_spin_orbit_eV": 3.28, "least_direct_gap_with_spin_orbit_eV": 3.61}, "structure": {"cell": {"a": 12.471, "b": 3.141, "c": 5.713, "beta": 111.36}, "sites": [["Mg", "4c", 0.25, 0.25, 0], ["Hg", "4a", 0, 0, 0], ["O", "8f", 0.1598, 0.2361, 0.5985]], "relaxed_in": "r²SCAN", "starting_structure": "a calculated one from the Alexandria database"}, "ground_state": {"method": "r²SCAN", "program": "dft", "energy_above_hull_meV_per_atom": 48, "band_gap_eV": 2.42, "band_gap_with_spin_orbit_eV": 2.43, "magnetic_order": "none"}, "notes_on_the_results": {"notes": ["The remaining notes are on the crystal's structure and ground state.", "The crystal lies 48 meV per atom above another structure of this formula, one built by analogy with a form of CaHgO₂, in space group R-3m."]}, "run_times": {"this_property": ["HSE06 single point with band energies (8 atoms, 80 k-points, bands at 4 k-points): 9 s on 16 vCPUs (AMD EPYC).", "HSE06 single point (8 atoms, 36 k-points): 7 s on 16 vCPUs (AMD EPYC).", "HSE06+SOC single point (8 atoms, 36 k-points): 22 s on 16 vCPUs (AMD EPYC).", "Together these used 10 vCPU-minutes."]}}